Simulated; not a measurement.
{"formula": "C13H6F5NO2", "space_group": "P-1", "property": "orbital make-up of the electronic states", "method": {"name": "r²SCAN+rVV10, with Löwdin's projections of the states", "program": "our DFT code", "known_error": "In our tests on 61 crystals, our DFT code and VASP agreed within 0.05 eV on a centre and 1 point on a share nine times in ten, but another choice of orbitals often changes a share by 10 to 60% of itself, and typically moves a centre by 0.1 eV, or by 0.3 for an early metal's d and 0.7 for a metal's p."}, "notes": ["Our DFT code projects the states on free atoms' orbitals, made orthogonal by Löwdin's method, and our own script averages over energy, so counts and shares are approximate.", "A shell's centre is the mean energy of the middle 80% of its filled states, over all its element's atoms, and its marks are the means around their 10% and 90% points. Its count includes its share of the bonds, so a formally empty shell has one too.", "Energies are from the valence-band top, and states are counted down to −12 eV. A shell may have gaps between its marks, so its centre is a mean and needn't be a level. Weight in a distant band can pull a mark far out, and the centre too.", "The shares of the highest filled and the lowest empty state are means over any states that are degenerate with them. Those within 0.3 eV can differ, since a flatter band nearby can outweigh that state.", "The rest of the states lies in shells that aren't named, such as most elements' outer s, or in no orbital, as between the atoms.", "The remaining notes are on the crystal's structure and ground state.", "In a crystal of molecules, the gap in r²SCAN+rVV10 was typically 35 to 45% narrower than by G₀W₀ in our tests."], "caution": "Some of these results are doubtful; see the notes after them.", "structure": {"cell": {"a": 5.944, "b": 11.299, "c": 9.37, "alpha": 107.62, "beta": 100.13, "gamma": 110.5}, "sites": [["C", "2i", -0.0034, 0.2883, 0.2345], ["C", "2i", 0.0494, 0.832, 0.1748], ["C", "2i", 0.0791, 0.8804, 0.6541], ["C", "2i", 0.0917, 0.7604, 0.2663], ["C", "2i", 0.1111, 0.3415, 0.7259], ["C", "2i", 0.1725, 0.8206, 0.7434], ["C", "2i", 0.1956, 0.1977, 0.9038], ["C", "2i", 0.1775, 0.1627, 0.4125], ["C", "2i", 0.257, 0.3345, 0.3008], ["C", "2i", 0.3626, 0.3758, 0.8048], ["C", "2i", 0.3458, 0.2709, 0.3895], ["C", "2i", 0.4024, 0.3002, 0.8954], ["C", "2i", 0.4103, 0.5177, 0.1997], ["H", "2i", 0.0749, 0.6652, 0.8355], ["H", "2i", 0.2473, 0.6003, 0.0451], ["H", "2i", 0.2432, 0.1128, 0.481], ["H", "2i", 0.3746, 0.8589, 0.7965], ["H", "2i", 0.3772, 0.5375, 0.6654], ["H", "2i", 0.4521, 0.6941, 0.5594], ["O", "2i", 0.1952, 0.4993, 0.1276], ["O", "2i", 0.3684, 0.6765, 0.0234], ["N", "2i", 0.4422, 0.4418, 0.2818], ["F", "2i", 0.0546, 0.4062, 0.6353], ["F", "2i", 0.244, 0.9848, 0.6303], ["F", "2i", 0.2434, 0.928, 0.1639], ["F", "2i", 0.2361, 0.1269, 0.9884], ["F", "2i", 0.3274, 0.7904, 0.3458]], "relaxed_in": "r²SCAN+rVV10", "starting_structure": "a measured one from the Crystallography Open Database"}, "values": {"filled_shells": {"C 2p": {"electrons_per_atom": 2.5, "centre_eV": -5.47, "lower_mark_eV": -10.0, "upper_mark_eV": -0.9}, "H 1s": {"electrons_per_atom": 0.6, "centre_eV": -6.63, "lower_mark_eV": -10.5, "upper_mark_eV": -3.5}, "O 2p": {"electrons_per_atom": 4.6, "centre_eV": -4.38, "lower_mark_eV": -8.5, "upper_mark_eV": -1.2}, "N 2p": {"electrons_per_atom": 3.7, "centre_eV": -6.42, "lower_mark_eV": -11.0, "upper_mark_eV": -1.4}, "F 2p": {"electrons_per_atom": 5.2, "centre_eV": -6.41, "lower_mark_eV": -9.5, "upper_mark_eV": -3.6}}, "shares_within_0.3_eV_of_the_valence_band_top_percent": {"C 2p": 67, "O 2p": 12, "N 2p": 10, "F 2p": 9, "the rest": 1}, "shares_within_0.3_eV_of_the_conduction_band_bottom_percent": {"C 2p": 74, "O 2p": 14, "N 2p": 5, "F 2p": 4, "the rest": 3}, "shares_of_the_highest_filled_state_percent": {"C 2p": 69, "N 2p": 17, "F 2p": 7, "O 2p": 5, "the rest": 1}, "shares_of_the_lowest_empty_state_percent": {"C 2p": 73, "O 2p": 14, "N 2p": 6, "F 2p": 4, "the rest": 3}}, "ground_state": {"method": "r²SCAN+rVV10", "program": "our DFT code", "energy_above_hull_meV_per_atom": 308, "magnetic_order": "none"}, "notes_on_the_results": {"notes": ["What a shell has below the lowest energy that is counted, as in the 2s bands of N, O and F, is left out, so its count can be short. That limit may run through a band here, so the marks and centres of C 2p, H 1s and N 2p may depend on it.", "The remaining notes are on the crystal's structure and ground state.", "The crystal's relaxation moved far from the starting structure.", "Its volume ends 8% smaller and its cell's c ends 15% shorter than in the measured structure from which it began. The calculation leaves out thermal and zero-point expansion."]}, "run_times": {"this_property": ["Our DFT code, r²SCAN+rVV10 single point with density of states (54 atoms, 45 k-points, 420-point k-mesh for the density of states): 2.4 min on 16 vCPUs (AMD EPYC)."]}}